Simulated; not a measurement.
{"formula": "Sr2IO6", "space_group": "P4/mnc", "property": "magnetic ground state among collinear orders", "method": {"name": "r²SCAN", "program": "dft", "known_error": "On oxides and halides that come out as metals without a U in our tests, it told rightly whether a magnet has a net moment or is an antiferromagnet in 25 of 44, and gave moments to 32 of 38 that have no magnetic order. Its competing phases and elements may have used any of our builds. Put on one zero, their energies agreed within 0.13 meV per atom in nine of ten, but about one magnetic run in fifty ended in another state."}, "notes": ["The moments are spins alone, and a site's is that within a sphere whose radius is about 0.4 of its atom's shortest bond.", "A label such as O2 counts that element's sites, in the structure's order.", "The values with spin–orbit coupling rest on a further run, with no atom moved and the spins started along c. All the others leave it out.", "Without a U, r²SCAN can turn an insulating oxide or halide with moments into a metal.", "r²SCAN can give a metal moments that are too large, or that the real one lacks, and can choose the wrong order."], "caution": "Some of these results are doubtful; see the notes after them.", "values": {"magnetic_order": "ferromagnetic", "kind_of_order_is_decided_in_this_method": false, "net_moment_μB_per_formula_unit": 1.0, "magnetisation_T": 0.087, "site_moments_μB": {"O2": 0.23}, "spin_polarisation_at_fermi_level_percent": -95, "whole_band_gap_of_the_insulating_spin_eV": 3.98, "with_spin_orbit": {"sizes_of_spin_moments_μB": {"O": {"from": 0.0, "to": 0.23}}, "net_spin_moment_μB_per_formula_unit": 1.0}, "without_it_on_the_same_k_points": {"sizes_of_spin_moments_μB": {"O": {"from": 0.0, "to": 0.23}}, "net_spin_moment_μB_per_formula_unit": 1.0}, "list_of_orders": [{"order": "parallel spins", "energy_meV_per_magnetic_atom": 0}, {"order": "spins opposed in none of the O2–O2 pairs at 2.95 Å and half at 4.31 Å", "energy_meV_per_magnetic_atom": 0.6}, {"order": "spins opposed in none of the O2–O2 pairs at 2.95 Å and all at 4.31 Å", "energy_meV_per_magnetic_atom": 1.1}, {"order": "spins opposed in all of the O2–O2 pairs at 2.95 Å and half at 4.31 Å", "energy_meV_per_magnetic_atom": 3.6}]}, "structure": {"cell": {"a": 5.574, "c": 8.597}, "sites": [["Sr", "4d", 0, 0.5, 0.25], ["I", "2a", 0, 0, 0], ["O", "4e", 0, 0, 0.2184], ["O", "8h", 0.1637, 0.2918, 0]], "relaxed_in": "r²SCAN", "starting_structure": "a calculated one from the Alexandria database"}, "ground_state": {"method": "r²SCAN", "program": "dft", "energy_above_hull_meV_per_atom": 139}, "notes_on_the_results": {"notes": ["By their coarse meshes of k-points, the list's energies can be several meV off.", "The polarisation is averaged over about 0.1 eV, and is negative since it favours the minority spin.", "The magnetic order is undecided, since the lowest states are too close to rank with confidence. One of them has opposed spins and no net moment, and the values are for another.", "This is the lowest state found from 36 collinear starts. The list's distances and energies, per magnetic atom, are from rougher runs with fewer k-points, on the structure relaxed from parallel spins. With the full k-points, and relaxed only where that promised a gain, the best other state lies 0.6 meV per magnetic atom higher. The list leaves out the state without moments, which lies at +49. The atoms that count as magnetic here are 2/3 of the O.", "It is a half-metal, with its gap in the majority spin. The polarisation's average reaches an edge of that gap, so the polarisation isn't a half-metal's 100% in the other spin, and the crystal may only be near one."]}}